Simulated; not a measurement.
{"formula": "TiTaCo", "space_group": "Fddd", "property": "Bader charges", "method": {"name": "r²SCAN, with Bader's analysis of the density", "program": "our DFT code", "known_error": "In our tests on over 100 crystals, our DFT code's and VASP's mean charges of an element differed by 0.01 e in the median, and by about 0.3 e at most, in perchlorates, where our DFT code's match a calculation with all the electrons."}, "notes": ["A Bader charge is not an oxidation state: in a salt it's usually smaller, and in an alloy it also counts how the atoms share the space.", "Our own script averages the atoms' charges, and gives any maximum of the density on a bond between two like atoms of a non-metal or metalloid to those atoms.", "Electrons between the atoms, as in an electride, count as an atom's unless the density has a maximum there.", "The values leave out spin–orbit coupling.", "The remaining notes are on the crystal's structure and ground state.", "r²SCAN puts the magnetic metals Cr, Fe and Co too low in energy beside many of their compounds, so one that has been made can seem unstable, most of all where that element is among its competing phases."], "caution": "The crystal's structure or ground state is in some doubt; see the notes after the results.", "structure": {"origin_choice": 2, "cell": {"a": 4.832, "b": 8.683, "c": 17.14}, "sites": [["Ti", "16g", 0.125, 0.125, 0.0436], ["Ta", "16f", 0.125, 0.4573, 0.125], ["Co", "16g", 0.125, 0.125, 0.5012]], "relaxed_in": "r²SCAN", "starting_structure": "a calculated one from the Alexandria database"}, "values": {"mean_charges_e": {"Ti": 1.17, "Ta": 0.27, "Co": -1.45}, "mean_basin_volumes_Å3": {"Ti": 11.2, "Ta": 18.1, "Co": 15.7}}, "ground_state": {"method": "r²SCAN", "program": "our DFT code", "energy_above_hull_meV_per_atom": 123, "magnetic_order": "ferromagnetic", "kind_of_order_is_decided_in_this_method": false}, "notes_on_the_results": {"notes": ["The remaining notes are on the crystal's structure and ground state.", "Another structure of this formula, one from Alexandria in space group Fmmm, lies 13 meV per atom below the crystal.", "The magnetic order is undecided, since the lowest states are too close to rank with confidence. DFT often gives a metal weak moments that the real one lacks, so this one's may not be real."]}, "run_times": {"this_property": ["Our DFT code, r²SCAN single point with Bader charges (12 atoms, 480 k-points, spin-polarised): 59 s on 16 vCPUs (Intel Xeon)."]}}